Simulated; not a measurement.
{"formula": "La2MgSb2", "space_group": "P4/mbm", "property": "optical response and colour of a metal", "method": {"name": "r²SCAN+rVV10", "program": "dft", "known_error": "In our tests on 21 metals, its reflectance near 633 nm missed the measured one by 4 percentage points in the median, but by 19 to 28 in copper, TiN and AuAl₂, and in an earlier test by 38 in VN."}, "notes": ["The spectrum is that of independent particles, without local fields or spin–orbit coupling. The free electrons' damping isn't calculated, but taken as 0.1 eV. The transitions between bands are smeared by 0.1 eV, and their lifetimes, which would smooth peaks and dips, are left out.", "A reflectance is a flat surface's at normal incidence, and the colour is that of its mirror reflection in daylight. They and ε are means over polarisations. The film is free-standing and has that mean ε, and the sunlight is AM1.5G. The sphere is far smaller than the wavelength, and a value for a range is a mean over photon energy. The dip is the lowest clear local minimum from 390 to 750 nm, and its place is only rough.", "r²SCAN+rVV10 misplaces the f levels of La, so the transitions from or to them are unreliable."], "caution": "Some of these results are doubtful; see the notes after them.", "values": {"unscreened_plasma_energy_of_free_electrons_eV": null, "polarisation_of_plasmon_and_onset": "none, as they are those of the mean ε", "lowest_plasmon_eV": null, "interband_onset_eV": null, "reflectance_percent": {"450 nm": 42, "550 nm": 43, "633 nm": 48, "650 nm": 48}, "permittivity_at_633_nm": {"ε1": 5.7, "ε2": 18}, "dip_in_reflectance": {"wavelength_nm": 480, "reflectance_percent": 39}, "interband_ε2": {"0.5 eV": 22, "0.75 eV": 8.2, "1 eV": 8.2, "1.25 eV": 17, "1.5 eV": 21, "2 eV": 18, "3 eV": 16, "5 eV": 8.9}, "colour_CIELAB": {"L*": 72, "a*": 3, "b*": 3, "C*": 4}, "sunlight_absorbed_by_an_opaque_piece_percent": 54, "daylight_through_a_10_nm_film_percent": 30, "width_of_hyperbolic_range_eV": 0.0, "absorption_of_a_small_sphere_in_water_um2_per_um3": {"400 to 700 nm": 13, "700 to 1350 nm": 3.4}, "mean_interband_ε2_from_800_to_2500_nm": 14}, "structure": {"cell": {"a": 8.304, "c": 4.378}, "sites": [["La", "4g", 0.1523, 0.6523, 0], ["Mg", "2b", 0, 0, 0.5], ["Sb", "4h", 0.344, 0.844, 0.5]], "relaxed_in": "r²SCAN+rVV10", "starting_structure": "a calculated one from the Alexandria database"}, "ground_state": {"method": "r²SCAN+rVV10", "program": "dft", "energy_above_hull_meV_per_atom": 110, "magnetic_order": "none"}, "notes_on_the_results": {"notes": ["In this method it is a semimetal, whose few free carriers depend on how the Fermi level is smeared. Their plasma energy comes out about 1.4 eV (1.4 across c and 1.5 along c), which is too rough to count as a value, and the plasmon gets none either.", "Up to 8 eV, the mean ε₂ of the transitions between bands has local peaks of 23 at 1.6 eV and 16 at 3.0 eV. It is already over 1 at 0.3 eV, the lowest energy that is looked at, so no onset is given.", "At 633 nm, depending on the polarisation, it reflects 47% across c and 50% along c, a contrast of 3 points.", "Between 0.5 and 5 eV, a small sphere of it in water absorbs with its most prominent peak at 2.48 eV, where its cross-section for each volume is 16 μm² per μm³ and ε is 2.8 + 9.8i for the polarisation that absorbs most. By 5 eV that cross-section has risen further, to 63. The sphere's plasmon needs ε₁ near −3.5 and a small ε₂.", "From 3.63 eV to 3.93 eV, ε₁ is negative for one polarisation and positive for another, and that is the widest of several such stretches. But to count as hyperbolic it has to be larger in size than ε₂ in both, and no such range is 0.05 eV wide. Within that stretch it comes nearest at 3.72 eV, where ε is 2.1 + 12i across c and −0.51 + 12i along c."]}, "run_times": {"this_property": ["r²SCAN+rVV10 single point with independent-particle optics (10 atoms, 192 k-points, 96-point k-mesh for the optics, 193 bands, k·p interpolation between the k-points): 2.4 min on 4 vCPUs (Intel Xeon)."]}}